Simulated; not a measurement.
{"formula": "SrCu2SnSe4", "space_group": "I222", "property": "dielectric response", "method": {"name": "r²SCAN perturbation theory for the field, and r²SCAN+rVV10 finite displacements for the vibrations, at 0 K", "program": "dft", "known_error": "In our tests against measurements, in r²SCAN, electronic permittivities over 5, in transition metals' compounds, were typically 16% too high (12 crystals)."}, "notes": ["In our tests on crystals that have gaps under 1.5 eV and no Pb or Bi, the electronic permittivity was up to 40% off.", "Our six compounds of Cu had electronic permittivities 15 to 38% too high.", "The indices and the reflectance, at normal incidence, hold well below the gap and above the vibrations, and the polarisability is by Clausius and Mossotti's relation. A single permittivity is a mean over directions, and the single index and the reflectance follow from the mean electronic permittivity. The principal indices are listed lowest first, and the birefringence is their spread.", "Tensors have x along a and y in the plane of a and b, and a Born tensor is that of the atom at its site's listed position, with a row for each direction of the field.", "The listed frequencies are harmonic, at Γ and transverse, with each degenerate set given once, and a negative one is imaginary. Stability away from Γ wasn't calculated.", "The values leave out spin–orbit coupling.", "The remaining notes are on the crystal's structure and ground state.", "r²SCAN+rVV10 puts Cu's and Ag's filled d levels too high, so such a compound's gap is typically 0.6 to 1.1 eV too narrow, and can close."], "caution": "Some of these results are doubtful; see the notes after them.", "values": {"static_permittivity": null, "electronic_permittivity": 8.03, "ionic_permittivity": null, "refractive_index": 2.83, "principal_refractive_indices": [2.661, 2.751, 3.074], "birefringence": 0.413, "reflectance_below_the_gap": 0.229, "electronic_polarisability_Å3_per_formula_unit": 33.4, "static_permittivity_tensor": null, "electronic_permittivity_tensor": [[9.45, 0, 0], [0, 7.57, 0], [0, 0, 7.08]], "born_charges_e": [{"site": "Sr", "mean": 2.72, "tensor": [[2.25, 0, 0], [0, 2.94, 0], [0, 0, 2.98]]}, {"site": "Cu", "mean": 0.87, "tensor": [[0.9, -0.24, 0], [-0.22, 1.07, 0], [0, 0, 0.63]]}, {"site": "Sn", "mean": 3.0, "tensor": [[3.38, 0, 0], [0, 2.51, 0], [0, 0, 3.09]]}, {"site": "Se", "mean": -1.86, "tensor": [[-1.86, -0.62, 0.03], [-0.24, -1.9, 0.18], [-0.31, 0.16, -1.83]]}], "infrared_active_frequencies_cm-1": [-35, -13, 50, 51, 58, 73, 92, 99, 109, 117, 134, 171, 231, 237, 239, 269, 271], "permittivity_that_each_adds": null, "other_optical_frequencies_cm-1": [99, 107, 160, 188], "highest_polar_longitudinal_frequency_cm-1": 272}, "structure": {"cell": {"a": 6.676, "b": 7.418, "c": 8.048}, "sites": [["Sr", "2a", 0, 0, 0], ["Cu", "4j", 0, 0.5, 0.1625], ["Sn", "2c", 0, 0, 0.5], ["Se", "8k", 0.2273, 0.1907, 0.3167]], "relaxed_in": "r²SCAN+rVV10", "starting_structure": "a calculated one from the Alexandria database"}, "ground_state": {"method": "r²SCAN+rVV10", "program": "dft", "energy_above_hull_meV_per_atom": 80, "magnetic_order": "none"}, "notes_on_the_results": {"notes": ["The least direct gap is only 0.38 eV in r²SCAN+rVV10, whose gaps are usually too narrow, so the electronic permittivity and the figures that grow with it may be too large. In our tests r²SCAN's ε∞ was 7% above measurement in GaAs, but 29% in Cu₂O, whose band edge has d states.", "The static permittivity is too unsure to count as a result. A vibration at Γ is imaginary, at 35i cm⁻¹, so in r²SCAN+rVV10 the crystal would distort, unless zero-point motion or heat holds it. The ions' response holds only at a minimum. Moving the atoms along the vibration at 35i cm⁻¹ would lower the space group to C2. From the electrons and the real vibrations alone, the static permittivity would be 13.7 along a, 13.9 along b and 11.9 along c, with a mean of 13.2. That leaves out a polar vibration that came out imaginary or at zero, so a real crystal's value may be far higher for a field along that vibration's dipole.", "The lowest optical vibration's kinetic energy is 93% Cu, and the highest one's 65% Cu and 33% Se."]}, "run_times": {"this_property": ["r²SCAN+rVV10 finite-difference Γ-point phonons with their ground state, 2 runs (8 atoms): 6.3 min (192 k-points) and 7.8 min (9×9×9 k-mesh) on 16 vCPUs (Intel Xeon).", "r²SCAN DFPT permittivity and Born charges with their ground state (8 atoms, 192 k-points, further k-points of its own for the field's response): 73 s on 16 vCPUs (Intel Xeon).", "Together these used 4.1 vCPU-hours."]}}